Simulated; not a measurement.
{"formula": "La2Cu3InGe4", "space_group": "P-4m2", "property": "electric field gradients and quadrupole couplings", "method": {"name": "r²SCAN", "program": "dft", "known_error": "In our tests on 74 crystals, 83 quadrupole couplings of various elements lay typically 10% from the measured ones, and within 25% four times in five, though small ones can be far off."}, "notes": ["The gradients are for atoms at rest. Vzz is the tensor's principal value of largest size. A coupling is the size of eQVzz/h, for the isotope's tabulated quadrupole moment Q (Stone, IAEA, INDC(NDS)-0833, 2021). A site's number counts its element's sites in the structure's order.", "Spin–orbit coupling is left out, which can move the gradients at and beside In. In our tests it moved some heavy elements' by next to nothing, and Bi's in Bi₂Se₃ by over half."], "caution": "Some of these results are doubtful; see the notes after them.", "structure": {"cell": {"a": 4.295, "c": 10.528}, "sites": [["La", "2g", 0, 0.5, 0.2638], ["Cu", "1a", 0, 0, 0], ["Cu", "2g", 0, 0.5, 0.6189], ["In", "1b", 0.5, 0.5, 0], ["Ge", "1c", 0.5, 0.5, 0.5], ["Ge", "1d", 0, 0, 0.5], ["Ge", "2g", 0, 0.5, 0.8473]], "relaxed_in": "r²SCAN", "starting_structure": "a calculated one from the Alexandria database"}, "values": {"sites": {"La": {"Vzz_1e21_V_per_m2": 5.09, "asymmetry": 0.52, "isotope": "139La", "quadrupole_coupling_size_MHz": 25.3, "highest_NQR_line_MHz": 5.28}, "Cu1": {"Vzz_1e21_V_per_m2": -2.09, "asymmetry": 0.0, "Vzz_axis": "along c", "isotope": "63Cu", "quadrupole_coupling_size_MHz": 11.1, "highest_NQR_line_MHz": 5.57}, "Cu2": {"Vzz_1e21_V_per_m2": 0.35, "asymmetry": 0.44, "Vzz_axis": "at right angles to c", "isotope": "63Cu", "quadrupole_coupling_size_MHz": 1.86, "highest_NQR_line_MHz": 0.961}, "In": {"Vzz_1e21_V_per_m2": -5.99, "asymmetry": 0.0, "isotope": "115In", "quadrupole_coupling_size_MHz": 112, "highest_NQR_line_MHz": 18.6}, "Ge1": {"Vzz_1e21_V_per_m2": -13.3, "asymmetry": 0.0, "isotope": "73Ge", "quadrupole_coupling_size_MHz": 63.1, "highest_NQR_line_MHz": 10.5}, "Ge2": {"Vzz_1e21_V_per_m2": -14.5, "asymmetry": 0.0, "isotope": "73Ge", "quadrupole_coupling_size_MHz": 68.6, "highest_NQR_line_MHz": 11.4}, "Ge3": {"Vzz_1e21_V_per_m2": -3.58, "asymmetry": 0.44, "isotope": "73Ge", "quadrupole_coupling_size_MHz": 17.0, "highest_NQR_line_MHz": 2.78}}}, "ground_state": {"method": "r²SCAN", "program": "dft", "energy_above_hull_meV_per_atom": 41, "magnetic_order": "none"}, "notes_on_the_results": {"notes": ["At Cu2, a coarser mesh of k-points changes the gradient by 24%.", "By Löwdin's projections, Cu1's d orbitals hold 9.75 electrons, and dxy + dx²−y² − (dxz + dyz)/2 − dz² is +0.01, with z along the axis of Vzz; Cu2's d orbitals hold 9.68 electrons, and dxy + dx²−y² − (dxz + dyz)/2 − dz² is 0.00, with z along the axis of Vzz. These counts move charge from anions to cations, so they compare only between sites with like neighbours, and to about 0.03 electron. A positive imbalance makes Vzz more positive, but uneven p orbitals, which aren't counted, often outweigh it.", "At La, In, Ge1, Ge2 and Ge3, a coarser mesh of k-points may change the gradient by up to a quarter, or by 0.04 × 10²¹ V/m² where it is small."]}, "run_times": {"this_property": ["r²SCAN single point with electric field gradients (10 atoms, 2,000 k-points): 47 s on 16 vCPUs (Intel Xeon).", "r²SCAN single point with electric field gradients (10 atoms, 968 k-points): 1.8 min on 4 vCPUs (Intel Xeon).", "r²SCAN single point (10 atoms, 432 k-points): 32 s on 4 vCPUs (AMD EPYC).", "Together these used 22 vCPU-minutes."]}}